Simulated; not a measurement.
{"formula": "NpAs2", "space_group": "P4/nmm", "property": "magnetic ground state among collinear orders", "method": {"name": "r²SCAN", "program": "dft", "known_error": "On compounds of Ce, Yb and the actinides in our tests, it told rightly whether a magnet has a net moment or is an antiferromagnet in 29 of 41, and gave moments to 30 of 43 that have no magnetic order."}, "notes": ["The moments are spins alone, and a site's is that within a sphere whose radius is about 0.4 of its atom's shortest bond.", "A label such as As1 counts that element's sites, in the structure's order.", "The values with spin–orbit coupling rest on a further run, with no atom moved and the spins started along c. All the others leave it out.", "A real form can lie above another if it is made at high pressure or temperature. DFT can also misrank two forms, as r²SCAN puts rutile above anatase, and hcp Co above bcc.", "A partly filled 5f shell has several states in r²SCAN, and a calculation can end in one that is up to 0.1 eV per atom above the lowest, with another gap and another ranking of the magnetic orders. In our tests, r²SCAN's volumes for metals with moments on uranium, plutonium or americium ran from 6% too small to 15% too large.", "The moments on neptunium are the spins alone, without the orbital moment, which opposes the spin and is usually as large or larger. The real moments on neptunium, and their order, may be quite different, and in many such metals they vanish.", "DFT can miss strong correlation in the 5f bands of neptunium, so the real states at the Fermi level may be quite different.", "r²SCAN can give a metal moments that are too large, or that the real one lacks, and can choose the wrong order."], "caution": "Some of these results are doubtful; see the notes after them.", "values": {"magnetic_order": "antiferromagnetic", "kind_of_order_is_decided_in_this_method": true, "net_moment_μB_per_formula_unit": 0.0, "site_moments_μB": {"Np": [3.11, -3.11], "As1": [0.06, -0.06], "As2": [0.1, -0.1]}, "with_spin_orbit": {"sizes_of_spin_moments_μB": {"Np": 2.91}}, "without_it_on_the_same_k_points": {"sizes_of_spin_moments_μB": {"Np": 3.11}}, "list_of_orders": [{"order": "the ground state's order (spins opposed in none of the Np–Np pairs at 4.00 Å, all at 4.53 Å and none at 5.47 Å)", "energy_meV_per_magnetic_atom": -16.2}, {"order": "spins opposed in none of the Np–Np pairs at 4.00 Å, all at 4.53 Å and all at 5.47 Å", "energy_meV_per_magnetic_atom": -10.8}, {"order": "spins opposed in all of the Np–Np pairs at 4.00 Å, half at 4.53 Å and half at 5.47 Å", "energy_meV_per_magnetic_atom": -6.1}, {"order": "spins opposed in half of the Np–Np pairs at 4.00 Å, half at 4.53 Å and half at 5.47 Å", "energy_meV_per_magnetic_atom": -5.2}, {"order": "parallel spins", "energy_meV_per_magnetic_atom": 0}]}, "structure": {"origin_choice": 2, "cell": {"a": 3.997, "c": 8.256}, "sites": [["Np", "2c", 0.25, 0.25, 0.2848], ["As", "2a", 0.75, 0.25, 0], ["As", "2c", 0.25, 0.25, 0.64]], "relaxed_in": "r²SCAN", "starting_structure": "a measured one from the Crystallography Open Database"}, "ground_state": {"method": "r²SCAN", "program": "dft", "energy_above_hull_meV_per_atom": 41}, "notes_on_the_results": {"notes": ["By their coarse meshes of k-points, the list's energies can be several meV off.", "The crystal lies 41 meV per atom above another structure of this formula, one built by analogy with a form of NpSb₂, in space group P2_1.", "Spins are parallel out to 4.00 Å, and opposed in all of the Np–Np pairs at 4.54 Å and in none at 5.49 Å. The spins form (001) layers 3.5 to 4.7 Å apart, two up and two down.", "This is the lowest state found from six collinear starts. The list's distances and energies, per Np, are from rougher runs with fewer k-points, on the structure relaxed from parallel spins. With the two compared states relaxed and with the full k-points, this state lies 14.5 meV per Np below parallel spins. The list leaves out further states, from −1.5 up.", "Spin–orbit coupling takes the ground state's density of states at the Fermi level from 0.39 to 0.54 per eV per atom."]}}